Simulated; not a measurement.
{"formula": "Yb4Ru7Sb6", "space_group": "Im-3m", "property": "magnetic moments under pressure", "method": {"name": "r²SCAN, from cells of slightly less and more volume with the shape and atoms relaxed, at 0 K", "program": "dft", "known_error": "In our tests of r²SCAN on three strongly magnetic metals, the net moment's fall with pressure was within 12% of the measured one in two of them, but three times too small in YFe₂, and in 29 crystals whose d ln m/d ln V was 1 or more, another meta-GGA found no magnetic order in half, and typically differed by a factor of two in the rest."}, "notes": ["The values leave out spin–orbit coupling.", "The remaining notes are on the crystal's structure and ground state.", "r²SCAN binds trivalent Yb too weakly, by about 0.6 eV for each Yb atom beyond its usual error, and divalent YbCl₂ by 0.4, in our tests against measurement. It also puts Yb's filled 4f levels too high, which narrows the gap of a compound of divalent Yb or closes it.", "r²SCAN can give a metal moments that are too large, or that the real one lacks, and can choose the wrong order."], "caution": "The crystal's structure or ground state is in some doubt; see the notes after the results.", "structure": {"cell": {"a": 8.666}, "sites": [["Yb", "8c", 0.25, 0.25, 0.25], ["Ru", "2a", 0, 0, 0], ["Ru", "12d", 0.25, 0, 0.5], ["Sb", "12e", 0.3131, 0, 0]], "relaxed_in": "r²SCAN", "starting_structure": "a calculated one from the Open Quantum Materials Database"}, "values": {"log_moment_slope_with_log_volume": 1.29, "hydrostatic_bulk_modulus_GPa": 135}, "ground_state": {"method": "r²SCAN", "program": "dft", "energy_above_hull_meV_per_atom": 28, "magnetic_order": "ferromagnetic"}, "notes_on_the_results": {"notes": ["With 2% less and more volume (steps of 0.02 in ln V), and the shape and atoms relaxed, in the same magnetic order, the pressure changes by +2.84 and −2.57 GPa, which is a bulk modulus of 135 GPa.", "The integral of the spin density's size, which is 0.27 μB per atom, changes by −2.54% when squeezed and by +2.62% when stretched, so d ln m/d ln V is 1.29. The net moment changes by −0.059 and +0.058 μB per formula unit.", "The remaining notes are on the crystal's structure and ground state.", "Spin–orbit coupling takes the ground state's density of states at the Fermi level from 0.88 to 1.29 per eV per atom. So large a change may come from a sharp peak, and is then unreliable."]}, "run_times": {"this_property": ["r²SCAN relaxation in a fixed cell, 3 runs (17 atoms, 7×7×7 k-mesh, spin-polarised): from 2.0 min (1 step) to 2.8 min (3 steps) on 16 vCPUs (Intel Xeon), summing to 7.4 min."]}}